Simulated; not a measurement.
{"formula": "BaLa2O4", "space_group": "Pnma", "property": "large polarons", "method": {"name": "r²SCAN, by Fröhlich's model and Feynman's solution of it, from the band masses, the Born charges and the vibrations at Γ", "program": "dft", "known_error": "In our tests on six simple semiconductors and halides, the electrons' coupling lay within 20% of the value that follows from measurements in five (listed by Devreese, arXiv:cond-mat/0004497) and was half of it in CuCl (whose measured phonon we took from memory), and holes, edges of d or f bands and compounds of Pb, Bi or Po weren't tested."}, "notes": ["Masses are in electron masses, at the polar phonons' energy from each band edge, and α is the Fröhlich coupling. The model leaves out short-range forces, which can trap a carrier whatever its α.", "Here k is in the reciprocal vectors of the cell that is given.", "The remaining notes are on the crystal's structure and ground state.", "The gap in r²SCAN is typically 20 to 30% too narrow, by our tests."], "caution": "The crystal's structure or ground state is in some doubt; see the notes after the results.", "structure": {"cell": {"a": 10.715, "b": 3.703, "c": 12.652}, "sites": [["Ba", "4c", 0.2508, 0.25, 0.1456], ["La", "4c", 0.0733, 0.25, 0.8851], ["La", "4c", 0.0844, 0.25, 0.3886], ["O", "4c", 0.0685, 0.25, 0.5777], ["O", "4c", 0.2853, 0.25, 0.8219], ["O", "4c", 0.3726, 0.25, 0.5163], ["O", "4c", 0.4913, 0.25, 0.2837]], "relaxed_in": "r²SCAN", "starting_structure": "a calculated one from the Materials Project"}, "values": {"electron_frohlich_coupling": 3.06, "electron_polaron_binding_meV": 177, "electron_polaron_mass_m_e": 1.8, "hole_frohlich_coupling": 6.85, "hole_polaron_binding_meV": null, "hole_polaron_mass_m_e": null, "mean_longitudinal_polar_phonon_meV": 56}, "ground_state": {"method": "r²SCAN", "program": "dft", "energy_above_hull_meV_per_atom": 0, "magnetic_order": "none"}, "notes_on_the_results": {"notes": ["ε∞ is 4.22 and ε₀ is 28.0, and 1/ε∞ − 1/ε₀, as a mean over directions, is 0.201. The longitudinal polar modes that screen most lie between 40 and 67 meV.", "Electrons, at Γ: the conductivity mass is 0.90, and α uses ⟨√m⟩² = 0.90. Summed over the polar modes, α is 3.06, and with a mean phonon of 55 meV the length √(ħ/2mω) is 8.7 Å. The polaron is bound by 177 meV, and its mass is 1.8.", "Holes, at the zone-boundary point k = (0, 0.5, 0.5): the conductivity mass is 4.5, and α uses ⟨√m⟩² = 4.5, over 2 bands. Summed over the polar modes, α is 6.85, and with a mean phonon of 55 meV the length √(ħ/2mω) is 3.9 Å. The polaron is bound by 435 meV, and its mass is 74. With the band's anisotropy, the coupling adds to the polaron's mass, to first order, as α = 8.04 would in a round band. The bands' mixing, which is left out, would make the polaron heavier. By direction and band, the masses run from about 1.3 to 11 or more, so one mass stands for them only roughly. The polaron's binding and mass count as no value, since so strongly coupled a carrier may well trap itself and hop, which a large polaron's model doesn't describe. Another valley at a point near k = (0, 0.15, 0.28), 0.09 eV further from the gap, is left out.", "Each band within 0.12 eV of an edge is calculated out to 0.4 Å⁻¹ from it, and interpolated smoothly between the calculated directions. The conductivity mass is from the carriers' mean squared speed in those bands, by Boltzmann's weights. Their kT is set to two fifths of the phonons' energy, so that a parabolic band's current would be carried at that energy.", "For the coupling and the range of masses, a band is taken as a parabola in each direction, which understates α and the polaron's mass where it flattens further out. Where it doesn't reach the phonons' energy, the parabola is fitted where it comes nearest to that, and is rough. In the coupling, a split-off band counts by its Boltzmann factor at 300 K, or is left out if it's over 0.04 eV away and flat in some direction. A polaron's mass is the conductivity mass times the factor that Feynman's whole solution gives for the ellipsoid that best fits its band.", "The remaining notes are on the crystal's structure and ground state.", "Learned potentials relaxed some other structures of this formula and put them higher, and DFT didn't calculate them, so one may still be lower."]}, "run_times": {"this_property": ["r²SCAN DFPT Γ-point phonons, permittivity and Born charges with their ground state (28 atoms, 20 k-points, 80-point k-mesh for the field's response in a reduced basis): 2.2 min on one H100 GPU.", "r²SCAN single point with band energies, 5 runs (28 atoms, 20 k-points): from 7 s (bands at 12 k-points) to 24 s (bands at 56 k-points) on 16 vCPUs (AMD EPYC), summing to 76 s.", "r²SCAN single point with band energies, 3 runs (28 atoms, 20 k-points, bands at 10 k-points): 40 to 72 s each on 4 vCPUs (Intel Xeon), summing to 2.6 min.", "Together these used 31 vCPU-minutes and 2.2 min of an H100."]}}